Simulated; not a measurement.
{"formula": "PtSb", "space_group": "P2_1/m", "property": "orbital make-up of the electronic states", "method": {"name": "r²SCAN, with Löwdin's projections of the states", "program": "our DFT code", "known_error": "In our tests on 61 crystals, our DFT code and VASP agreed within 0.05 eV on a centre and 1 point on a share nine times in ten, but another choice of orbitals often changes a share by 10 to 60% of itself, and typically moves a centre by 0.1 eV, or by 0.3 for an early metal's d and 0.7 for a metal's p."}, "notes": ["Our DFT code projects the states on free atoms' orbitals, made orthogonal by Löwdin's method, and our own script averages over energy, so counts and shares are approximate.", "A shell's centre is the mean energy of the middle 80% of its filled states, over all its element's atoms, and its marks are the means around their 10% and 90% points. Its count includes its share of the bonds, so a formally empty shell has one too.", "Energies are from the Fermi level, and states are counted down to −12 eV, or −17 for Sb 5s and Sb 5p. A shell may have gaps between its marks, so its centre is a mean and needn't be a level. Weight in a distant band can pull a mark far out, and the centre too.", "Densities of states are of both spins, and are converged to about 5%, except beside narrow peaks and in dips. Those at the Fermi level are averaged over about 0.1 eV, so beside a steep edge they take in its tail.", "The rest of the states lies in shells that aren't named, such as most elements' outer s, or in no orbital, as between the atoms. Most metals' empty p shells aren't projected on, so their neighbours' counts and shares take in part of that weight.", "These states are calculated without spin–orbit coupling, which would split Pt 5d and Sb 5p."], "values": {"filled_shells": {"Pt 5d": {"electrons_per_atom": 9.0, "centre_eV": -3.81, "lower_mark_eV": -5.9, "upper_mark_eV": -2.0}, "Sb 5s": {"electrons_per_atom": 1.7, "centre_eV": -9.81, "lower_mark_eV": -12.0, "upper_mark_eV": -2.8}, "Sb 5p": {"electrons_per_atom": 3.2, "centre_eV": -4.35, "lower_mark_eV": -7.5, "upper_mark_eV": -1.0}}, "states_at_the_fermi_level_per_eV_per_atom": 0.43, "mean_states_per_eV_per_atom_in_ranges_from_the_fermi_level": {"−1.5 to 0 eV": 0.36, "−0.3 to 0 eV": 0.36, "0 to 0.3 eV": 0.47, "0 to 1.5 eV": 0.46}, "shares_at_the_fermi_level_percent": {"Sb 5p": 47, "Pt 5d": 32, "Sb 5s": 9, "the rest": 11}, "states_at_the_fermi_level_per_eV_per_atom_of_its_element": {"Pt 5d": 0.27, "Sb 5s": 0.081, "Sb 5p": 0.41}}, "structure": {"cell": {"a": 4.088, "b": 3.759, "c": 5.367, "beta": 103.93}, "sites": [["Pt", "2e", 0.1854, 0.25, 0.1872], ["Sb", "2e", 0.3189, 0.25, 0.7123]], "relaxed_in": "r²SCAN", "starting_structure": "a calculated one from the Alexandria database"}, "ground_state": {"method": "r²SCAN", "program": "our DFT code", "energy_above_hull_meV_per_atom": 82, "magnetic_order": "none"}, "notes_on_the_results": {"notes": ["Within 1.5 eV of the Fermi level the density of states, per eV and atom and averaged over about 0.1 eV, is highest (0.51) at +0.50 eV. Within 1.5 eV of the Fermi level it is lowest (0.32) at −0.50 eV.", "The remaining notes are on the crystal's structure and ground state.", "Another structure of this formula, a measured one (COD 1538731) in space group P6_3/mmc, lies 70 meV per atom below the crystal."]}, "run_times": {"this_property": ["Our DFT code, r²SCAN single point with density of states (4 atoms, 630 k-points, 3,978-point k-mesh for the density of states): 15 s on 16 vCPUs (AMD EPYC)."]}}